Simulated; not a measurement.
{"formula": "LiTaO3", "space_group": "R3c", "property": "sound speeds, the Debye temperature, and rough estimates of the thermal conductivity", "method": {"name": "Christoffel's equation for sound, starting from the crystal as relaxed in vdW-DF3-opt2", "program": "VASP 6.6.1", "run_in": "vdW-DF3-opt2", "by_quantity": ["Debye temperature, longitudinal speed of sound, transverse speed of sound: vdW-DF3-opt2, from the elastic constants"], "in_general": "The elastic constants, from strained cells in the ground state's own method, give the speeds and the Debye temperature. Cahill's model gives the conductivity of a glass, and Slack's formula a rough one for the crystal, with no scattering calculated and the anharmonicity guessed from Poisson's ratio. In our test on 51 measured crystals, with r²SCAN's elastic constants, Slack's was typically off by a factor of 2.6, either way. The ground state's own program gives the stresses. Our own scripts fit the elastic constants to them, and apply the published formulas."}, "values": {"longitudinal_sound_speed_of_a_polycrystal_in_km/s": 5.83, "shear_sound_speed_of_a_polycrystal_in_km/s": 3.48, "Debye_mean_of_the_sound_speeds_in_km/s": 3.85, "highest_sound_speed_in_any_direction_in_km/s": 6.09, "lowest_sound_speed_in_any_direction_in_km/s": 3.32, "acoustic_impedance_of_a_polycrystal_in_MRayl": 43.2, "Debye_temperature_from_the_elastic_constants_in_K": 522, "least_lattice_thermal_conductivity_at_300_K_by_Cahill's_model_in_W/(m_K)": 1.24, "lattice_thermal_conductivity_at_300_K_by_Slack's_formula_in_W/(m_K)": 18.1}, "structure": {"cell": {"a": 5.144, "c": 13.831}, "sites": [["Li", "6a", 0, 0, 0], ["Ta", "6a", 0, 0, 0.2173], ["O", "18b", 0.0451, 0.3438, 0.287]], "relaxed_in": "vdW-DF3-opt2", "starting_structure": "a measured one from the Crystallography Open Database"}, "notes_on_the_results": {"notes": ["Sound, from the elastic constants by VASP's vdW-DF3-opt2: in a polycrystal 5.83 km/s lengthwise and 3.48 in shear, from a bulk modulus of 132 GPa, a shear modulus of 89.8 GPa and a density of 7.42 g/cm³. Its acoustic impedance is 43.2 MRayl.", "The three waves' speeds in km/s are 5.65, 3.71 and 3.34 along a; 6.06, 3.57 and 3.57 along c. Over all directions they range from 3.32 to 6.09.", "Debye temperature: 522 K, from a mean speed of 3.85 km/s, which is over the single crystal's directions and weights the slowest waves most.", "Cahill's model gives 1.24 W/(m K) at 300 K for the conductivity that its lattice would have as a glass, which is roughly the least that it could have.", "Slack's formula gives 18 W/(m K) at 300 K, for 10 atoms in the primitive cell and a Grüneisen parameter of 1.38, which is only guessed from Poisson's ratio, 0.22. No scattering of phonons was calculated."]}, "run_times": {"this_calculation": ["The learned potential PET-OMat, finite-difference Hessian to precondition DFT's relaxation, 5 runs (10 atoms): 10 to 12 s each on 4 vCPUs (AMD EPYC), summing to 54 s.", "VASP, vdW-DF3-opt2 relaxation in a fixed cell for the elastic constants, 5 runs (10 atoms, 6×6×6 k-mesh): from 72 s (2 steps) to 3.9 min (3 steps) on 16 vCPUs, summing to 14 min.", "Together these used 3.9 vCPU-hours."]}}